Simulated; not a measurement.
{"formula": "Pr(SO4)(OH)", "space_group": "P2_1/c", "property": "phonon spectrum", "method": {"name": "harmonic phonons by finite displacements in r²SCAN", "program": "Our DFT code for the forces and phonopy 4.13 for the interpolation, with our own scripts for the force constants and sums", "known_error": "In our tests of r²SCAN on insulators without moments, the highest optical frequency at Γ, without any longitudinal shift, was typically 1.3% from the measured one (91 crystals) and the entropy at 298 K 1.2% (62), with nine in ten within about 6 and 4%, but one soft polar mode was 30% too low."}, "notes": ["The force constants are from frozen waves at 8 distinct wavevectors, on a superlattice that is at least 9 Å across.", "The LO–TO splitting is from Born charges and ε∞ found by perturbation theory in our DFT code with r²SCAN.", "The sums over the modes are given whether or not the crystal survives to each temperature, and leave out anharmonicity and thermal expansion.", "The sums also lack the part of the 4f electrons that are held in the core.", "An instability between the calculated wavevectors could be missed, as could a weak one to a uniform strain.", "The Debye temperature is that of a Debye spectrum with the same mean frequency, and can lie far from the usual one, which rests on the sound waves.", "Wavevectors q are in the reciprocal axes of the conventional cell.", "Our tests of these vibrations against measurement had no crystal with a partly filled 4f shell in the core.", "The remaining notes are on the crystal's structure and ground state.", "Pr is calculated as trivalent, with its 4f electrons held in the core, so their moment and levels are left out. Its PAW file is pslibrary's, regenerated with an added f projector that was set by agreement with VASP.", "Pr's filled 4f level can really lie above the anions' bands, and narrow the gap greatly.", "The gap in r²SCAN is usually too narrow, unless a real 4f level lies inside it."], "caution": "Some of these results are doubtful; see the notes after them.", "structure": {"cell": {"a": 4.52, "b": 12.578, "c": 7.091, "beta": 111.38}, "sites": [["Pr", "4e", 0.1636, 0.0653, 0.3017], ["H", "4e", 0.2096, 0.6542, 0.972], ["S", "4e", 0.4031, 0.1448, 0.8857], ["O", "4e", 0.198, 0.0688, 0.9482], ["O", "4e", 0.2254, 0.2438, 0.816], ["O", "4e", 0.2368, 0.586, 0.0402], ["O", "4e", 0.3055, 0.6653, 0.441], ["O", "4e", 0.4696, 0.0953, 0.7162]], "relaxed_in": "r²SCAN", "starting_structure": "a measured one from the Crystallography Open Database"}, "values": {"has_imaginary_modes": false, "highest_frequency_cm-1": 3686, "optical_frequencies_at_gamma_cm-1": [36, 68, 90, 95, 98, 117, 120, 121, 122, 128, 129, 130, 130, 137, 140, 143, 144, 148, 152, 163, 170, 171, 177, 178, 196, 200, 203, 203, 204, 209, 215, 218, 233, 291, 292, 294, 297, 335, 337, 339, 354, 365, 367, 379, 380, 449, 450, 451, 452, 465, 476, 479, 494, 590, 590, 596, 597, 602, 615, 617, 623, 623, 624, 634, 634, 735, 740, 754, 766, 843, 844, 846, 848, 979, 991, 994, 995, 1057, 1060, 1064, 1065, 1142, 1152, 1156, 1172, 1181, 1182, 1210, 1248, 3680, 3680, 3680, 3686], "frequencies_at_zone_boundary_cm-1": {"q = (0, 1/2, 0)": [24, 24, 43, 43, 74, 74, 95, 95, 112, 112, 121, 121, 127, 127, 134, 134, 139, 139, 143, 143, 148, 148, 167, 167, 175, 175, 188, 188, 200, 200, 207, 207, 215, 215, 248, 248, 292, 292, 296, 296, 336, 336, 356, 356, 369, 369, 379, 379, 450, 450, 452, 452, 468, 468, 489, 489, 590, 590, 597, 597, 613, 613, 620, 620, 624, 624, 636, 636, 738, 738, 764, 764, 844, 844, 847, 847, 991, 991, 995, 995, 1061, 1061, 1064, 1064, 1154, 1154, 1174, 1174, 1190, 1190, 1248, 1248, 3680, 3680, 3686, 3686], "q = (0, 0, 1/2)": [64, 64, 73, 73, 82, 82, 100, 100, 113, 113, 117, 117, 126, 126, 131, 131, 141, 141, 146, 146, 157, 157, 168, 168, 176, 176, 186, 186, 194, 194, 207, 207, 212, 212, 241, 241, 292, 292, 304, 304, 333, 333, 341, 341, 371, 371, 378, 378, 450, 450, 451, 451, 470, 470, 486, 486, 592, 592, 594, 594, 603, 603, 620, 620, 634, 634, 642, 642, 754, 754, 759, 759, 843, 843, 846, 846, 986, 986, 994, 994, 1062, 1062, 1073, 1073, 1144, 1144, 1151, 1151, 1209, 1209, 1243, 1243, 3680, 3680, 3683, 3683], "q = (1/2, 1/2, 1/2)": [64, 64, 79, 79, 94, 94, 101, 101, 125, 125, 127, 127, 139, 139, 139, 139, 149, 149, 150, 150, 165, 165, 165, 165, 179, 179, 187, 187, 193, 193, 204, 204, 210, 210, 222, 222, 282, 282, 298, 298, 335, 335, 336, 336, 390, 390, 391, 391, 431, 431, 432, 432, 470, 470, 478, 478, 599, 599, 601, 601, 614, 614, 623, 623, 628, 628, 628, 628, 738, 738, 740, 740, 857, 857, 861, 861, 985, 985, 1003, 1003, 1071, 1071, 1095, 1095, 1150, 1150, 1158, 1158, 1197, 1197, 1206, 1206, 3679, 3679, 3680, 3680], "q = (1/2, 0, 1/2)": [64, 64, 78, 78, 92, 92, 106, 106, 124, 124, 130, 130, 138, 138, 140, 140, 144, 144, 151, 151, 160, 160, 169, 169, 178, 178, 189, 189, 192, 192, 204, 204, 210, 210, 222, 222, 282, 282, 298, 298, 335, 335, 337, 337, 389, 389, 393, 393, 430, 430, 433, 433, 469, 469, 478, 478, 597, 597, 604, 604, 614, 614, 623, 623, 628, 628, 629, 629, 737, 737, 740, 740, 857, 857, 861, 861, 985, 985, 1003, 1003, 1070, 1070, 1097, 1097, 1147, 1147, 1159, 1159, 1197, 1197, 1206, 1206, 3680, 3680, 3680, 3680], "q = (0, 1/2, 1/2)": [68, 68, 69, 69, 78, 78, 101, 101, 114, 114, 118, 118, 129, 129, 133, 133, 144, 144, 145, 145, 155, 155, 162, 162, 172, 172, 184, 184, 193, 193, 209, 209, 222, 222, 236, 236, 292, 292, 303, 303, 334, 334, 341, 341, 373, 373, 377, 377, 450, 450, 451, 451, 470, 470, 486, 486, 592, 592, 594, 594, 604, 604, 618, 618, 635, 635, 642, 642, 756, 756, 757, 757, 843, 843, 846, 846, 986, 986, 994, 994, 1062, 1062, 1072, 1072, 1146, 1146, 1150, 1150, 1210, 1210, 1243, 1243, 3680, 3680, 3682, 3682], "q = (1/2, 0, 0)": [77, 82, 83, 86, 94, 100, 108, 109, 111, 119, 122, 122, 124, 131, 132, 135, 143, 147, 150, 150, 153, 163, 163, 168, 172, 184, 185, 189, 193, 197, 208, 210, 214, 218, 225, 226, 276, 279, 294, 301, 335, 336, 340, 342, 385, 389, 389, 391, 430, 431, 434, 438, 466, 472, 476, 478, 596, 597, 604, 604, 610, 612, 621, 622, 628, 630, 633, 633, 734, 737, 740, 744, 850, 851, 865, 869, 982, 989, 1002, 1005, 1070, 1072, 1083, 1097, 1137, 1138, 1151, 1166, 1185, 1188, 1219, 1235, 3679, 3679, 3680, 3680], "q = (1/2, 1/2, 0)": [79, 79, 86, 86, 96, 96, 107, 107, 115, 115, 122, 122, 126, 126, 135, 135, 143, 143, 151, 151, 160, 160, 170, 170, 174, 174, 186, 186, 197, 197, 206, 206, 219, 219, 225, 225, 278, 278, 298, 298, 335, 335, 341, 341, 387, 387, 390, 390, 431, 431, 436, 436, 468, 468, 477, 477, 597, 597, 603, 603, 611, 611, 622, 622, 629, 629, 633, 633, 735, 735, 742, 742, 850, 850, 867, 867, 985, 985, 1004, 1004, 1071, 1071, 1090, 1090, 1137, 1137, 1160, 1160, 1186, 1186, 1227, 1227, 3679, 3679, 3680, 3680]}, "dispersion_cm-1": {"(ζ, 0, 0)": {"ζ = 0": [0, 0, 0, 36, 68, 90, 95, 98, 117, 120, 121, 123, 128, 129, 130, 135, 137, "…", 1248, 3680, 3680, 3680, 3686], "ζ = 1/4*": [52, 53, 60, 88, 91, 93, 98, 100, 112, 115, 118, 122, 123, 130, 131, "…", 1234, 3679, 3679, 3680, 3683], "ζ = 1/2": [77, 82, 83, 86, 94, 100, 108, 109, 111, 119, 122, 122, 124, 131, 132, "…", 1219, 1235, 3679, 3679, 3680, 3680]}, "(0, ζ, 0)": {"ζ = 0": [0, 0, 0, 36, 69, 90, 95, 98, 117, 120, 122, 122, 128, 129, 130, 130, 137, "…", 1248, 3680, 3680, 3686, 3686], "ζ = 1/4*": [13, 22, 32, 39, 60, 92, 97, 100, 103, 119, 120, 124, 125, 128, 132, "…", 1248, 3680, 3680, 3686, 3686], "ζ = 1/2": [24, 24, 43, 43, 74, 74, 95, 95, 112, 112, 121, 121, 127, 127, 134, 134, 139, 139, 143, 143, 148, 148, 167, 167, 175, 175, 188, 188, 200, 200, "…", 1174, 1174, 1190, 1190, 1248, 1248, 3680, 3680, 3686, 3686]}, "(0, 0, ζ)": {"ζ = 0": [0, 0, 0, 36, 68, 90, 95, 98, 117, 120, 121, 122, 128, 129, 130, 134, 137, "…", 1248, 3680, 3680, 3681, 3686], "ζ = 1/4*": [35, 44, 58, 60, 67, 91, 97, 100, 106, 110, 118, 123, 128, 129, 134, "…", 1244, 3680, 3680, 3681, 3685], "ζ = 1/2": [64, 64, 73, 73, 82, 82, 101, 101, 113, 113, 117, 117, 126, 126, 131, 131, 141, 141, 146, 146, 157, 157, 168, 168, 176, 176, 186, 186, 194, 194, "…", 1151, 1151, 1209, 1209, 1243, 1243, 3680, 3680, 3683, 3683]}}, "density_of_states": {"bin_width_cm-1": 200, "percent_of_modes": [31, 19, 11, 14, 7, 11, 3, 0, 0, 0, 0, 0, 0, 0, 0, 0, 0, 0, 4]}, "mean_frequency_cm-1": 617, "mean_frequency_by_element_cm-1": {"Pr": 137, "H": 1672, "S": 693, "O": 487}, "debye_temperature_of_the_mean_frequency_K": 1184, "widest_gap_cm-1": 2426, "branch_groups": [{"branches": 36, "range_cm-1": [0, 260], "kinetic_energy_percent": {"O": 58, "Pr": 32, "S": 10}}, {"branches": 8, "range_cm-1": [276, 358], "kinetic_energy_percent": {"O": 89}}, {"branches": 4, "range_cm-1": [365, 397], "kinetic_energy_percent": {"O": 89}}, {"branches": 4, "range_cm-1": [430, 452], "kinetic_energy_percent": {"O": 99}}, {"branches": 4, "range_cm-1": [465, 494], "kinetic_energy_percent": {"O": 98}}, {"branches": 12, "range_cm-1": [590, 645], "kinetic_energy_percent": {"O": 74, "S": 24}}, {"branches": 4, "range_cm-1": [733, 766], "kinetic_energy_percent": {"H": 86, "O": 13}}, {"branches": 4, "range_cm-1": [843, 869], "kinetic_energy_percent": {"H": 91}}, {"branches": 4, "range_cm-1": [978, 1010], "kinetic_energy_percent": {"O": 84, "S": 15}}, {"branches": 4, "range_cm-1": [1057, 1114], "kinetic_energy_percent": {"O": 69, "S": 30}}, {"branches": 8, "range_cm-1": [1137, 1253], "kinetic_energy_percent": {"O": 57, "S": 42}}, {"branches": 4, "range_cm-1": [3679, 3686], "kinetic_energy_percent": {"H": 94}}], "zero_point_energy_meV_per_atom": 114.8, "vibrational_free_energy_meV_per_atom": {"50 K": 115, "100 K": 113, "200 K": 104, "298 K": 90, "600 K": 14, "1000 K": -135}, "vibrational_entropy_J_per_K_mol_atoms": {"50 K": 1.4, "100 K": 4.9, "200 K": 11.6, "298 K": 17.2, "600 K": 30.0, "1000 K": 41.1}, "isochoric_heat_capacity_J_per_K_mol_atoms": {"50 K": 3.0, "100 K": 7.2, "200 K": 12.4, "298 K": 15.7, "600 K": 20.6, "1000 K": 22.7}, "isochoric_specific_heat_at_298_K_J_per_g_K": 0.494, "mean_on_site_force_constant_N_per_m": {"Pr": 205, "H": 277, "S": 1249, "O": 368}, "rms_displacement_along_one_axis_at_298_K_Å": null, "rms_displacement_along_one_axis_at_0_K_Å": null, "rms_displacement_by_axis_at_298_K_Å": null}, "ground_state": {"method": "r²SCAN", "program": "our DFT code", "energy_above_hull_meV_per_atom": 0, "magnetic_order_without_4f_moments": "none"}, "notes_on_the_results": {"notes": ["No mode is imaginary at the wavevectors that were calculated. Between them the interpolation dips to 14i cm⁻¹ in a few modes, which is probably its own error. Calculated directly at q = (1/8, 0, −1/4), where it gave 13i, the lowest mode is 27 cm⁻¹.", "The optical frequencies at Γ are without the shift of the longitudinal modes, which takes none above the highest.", "The zone's boundary is listed only where a wave doubles the cell. The softest mode there has 57% of its kinetic energy on Pr, 30% on O and 12% on S, and moves the atoms mostly along c.", "The displacements are unsettled and may be far off, and the sums at 50 to 200 K are less sure than the rest, since they rest on the longest waves, which the interpolation makes too soft.", "The dispersion's lines are in the reciprocal axes of the conventional cell, and run from Γ up to the wave that doubles the primitive cell. A point with * is interpolated, which is least sure for the lowest branches, and can make a real mode imaginary. At ζ = 0 the longitudinal modes have their shift for that direction. On a superlattice under 10 Å across, a low mode with * can be off by half or more, as one was in our test of HfVGe. Here the interpolation may well make the lowest modes too soft. Only the lowest and the highest modes are listed, and … stands for the rest."]}, "run_times": {"this_property": ["Our DFT code, r²SCAN single point, 243 runs: from 11 s (32 atoms, 48 k-points) to 2.5 min (256 atoms, 4 k-points) on 16 vCPUs (AMD EPYC), summing to 2.3 h.", "Our DFT code, r²SCAN DFPT permittivity and Born charges with their ground state (32 atoms, 24 k-points): 1.8 min on 16 vCPUs (AMD EPYC).", "phonopy, phonon spectrum and thermal properties from given force constants (32 atoms): 10 s on 4 vCPUs (AMD EPYC).", "phonopy, phonon density of states from given force constants (32 atoms): 4 s on 4 vCPUs (AMD EPYC).", "phonopy, phonon dispersion from given force constants (32 atoms): 2 s on 4 vCPUs (AMD EPYC).", "Together these used 37 vCPU-hours."]}}